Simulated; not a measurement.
{"fragment": "Ru(C2H4)Cp(CO)2", "formula": "RuC9H9O2", "abbreviations": {"Cp": "cyclopentadienyl, C5H5"}, "face": "Ru(10-15)", "about": "Part of a network of reactions for the thermal atomic layer deposition of Ru on itself. The slab was cut from the crystal at rev-vdW-DF2's lattice (a = 2.711, c = 4.276 Å), and is 7.2 Å thick, with its lowest 50% of atoms held. It has narrow (0001) terraces, between steps of both close-packed sorts. In rev-vdW-DF2's tests of this slab with Cl, CO and an adatom, a finer k-mesh than the energies' moved an energy of adsorption by up to 0.01 eV (0.6%), a wider cell (where the site was the same) by 0.01 eV (0.6%), and more held layers by 0.13 eV (7.0%), where the percentages are of those energies' mean size.", "method": "Plane-wave PAW DFT. rev-vdW-DF2 made the structures and vibrations, from starts that learned potentials proposed, and r²SCAN+rVV10, optB88-vdW and RPBE are single points on those structures. optB88-vdW is close kin to rev-vdW-DF2, so their agreement shows little, and RPBE has no dispersion, so it binds large fragments too weakly. A star marks what is adsorbed. Each fragment is alone in its cell on a clean face, where a film that grows is crowded and rough. Energies are electronic, with no zero-point energy unless they say so. The slab is Ru100, with its lowest 50 atoms held, in a cell of 1.69 nm² by 25 Å, with a dipole correction. Its k-mesh is 2×2 shifted for structures and 2×2 shifted for energies, which are extrapolated from a Gaussian smearing of 0.2 eV. Each energy had a search for lower electronic states. rev-vdW-DF2's also tested for a magnet, and the other methods have spin only where it found one. Free molecules and solids were relaxed in rev-vdW-DF2 too, in cells and meshes of their own, and each method has one cutoff for them and the slab. Atoms count as bonded within 1.22 times the sum of their covalent radii plus 0.1 Å, and hollows of different stacking aren't told apart. Wavenumbers are with the slab held still, so by the reduced mass the stretch of a bond to one of its atoms is too low, by up to about half where that atom is much the lighter.", "search": "The learned potential PET-MAD relaxed 112 starts, which were made by docking it at random sites. It then tried 96 changes to the lowest. Another learned potential relaxed 144 more starts. DFT relaxed 5 of the proposed structures. Its state came from none of those searches' starts, but from a second search or a saddle's descent.", "known_errors": ["Against 9 binding energies of H, O and small molecules on Ru, Rh and Ir, derived from measurements, the mean absolute error was 0.33 eV (29% of the mean size) in rev-vdW-DF2, 0.49 (43%) in r²SCAN+rVV10, 0.33 (29%) in optB88-vdW and 0.29 (25%) in RPBE. In rev-vdW-DF2, all of them were too strong. RPBE's error is mostly that of NH₃ and two alkanes, which it binds too weakly or not at all. In rev-vdW-DF2, 7 differences between them of over 0.2 eV (0.61 on average) were 25% off, and 100% had the right sign. So rev-vdW-DF2 missed our pass mark (0.2 eV and 25%, with differences under 50% off and 85% right in sign). Trends between faces are barely tested. No measured case had a halogen, a precursor or a large ligand, or was on Mo or a compound.", "In all 26 whole reactions that were checked against tabulated enthalpies (of metal halides, carbonyls and RuO₄), all four methods put the way from the gaseous precursor to the film too far uphill, by a mean 1.6 to 1.9 eV a molecule (47% to 57% of the mean size). Their spread doesn't show this error, and how it's shared among the steps is unknown.", "A random 75 early fragments were searched again, about three times as hard and from another seed. In rev-vdW-DF2 that found a state over 0.1 eV lower (3% of a mean formation energy) in 6 of them, by at most 0.8 eV. The larger ones among them had had about 50 to 65 starts on PET-MAD, where later ones have 112."], "first_starts_that_became_something_else_on_PET-MAD": {"Ru(C2H4)Cp(CO)* + CO*": 24, "Ru(C2H4)(CO)2* + (Cp)*": 4, "RuCp(CO)2* + C2H4*": 3, "Ru(CH2CH)Cp(CO)2* + H*": 3, "others": 9}, "formation_energy_eV": {"reaction": "Ru(solid) + 9 CH4(g) + 2 H2O(g) → Ru(C2H4)Cp(CO)2* + 15.5 H2(g)", "rev-vdW-DF2": 6.82, "r²SCAN+rVV10": 7.47, "optB88-vdW": 6.94, "RPBE": 10.86, "range": "4.04 eV, 50% of their mean size (0.65 eV without RPBE)", "signs": "agree"}, "in_rev-vdW-DF2": {"bonded": "Ru to 5 Ru; C to 1 Ru (×6); C to 2 Ru (×2); O to 1 Ru (×2); C to 3 Ru", "bonds_to_the_slab_Å": {"Ru1–Ru(s)": [2.67, 2.68, 2.69, 2.71, 2.81], "C2–Ru(s)": [2.14], "C5–Ru(s)": [2.27, 2.34], "C8–Ru(s)": [2.18], "C10–Ru(s)": [2.18], "C12–Ru(s)": [2.37], "C14–Ru(s)": [2.15], "C16–Ru(s)": [2.33], "C18–Ru(s)": [2.06, 2.33], "O19–Ru(s)": [2.28], "C20–Ru(s)": [2.19, 2.2, 2.25], "O21–Ru(s)": [2.23]}, "own_bonds_Å": {"Ru1–C2": 2.45, "C2–C5": 1.47, "Ru1–C8": 2.52, "C8–C10": 1.47, "C10–C12": 1.47, "C12–C14": 1.43, "C8–C16": 1.48, "C14–C16": 1.43, "Ru1–C18": 1.97, "C18–O19": 1.24, "Ru1–C20": 1.98, "C20–O21": 1.25}, "bader_charge_e": -1.53, "bader_charges_e": {"Ru1": 0.45, "C2": -0.24, "C5": -0.26, "C8": -0.19, "C10": -0.12, "C12": -0.11, "C14": -0.12, "C16": -0.1, "C18": 0.49, "O19": -1.1, "C20": 0.39, "O21": -1.07}, "work_function_eV": {"clean": 4.87, "with_it": 4.38}, "d_band_centre_of_the_bonded_atoms_when_clean_eV": -1.44, "largest_move_of_a_slab_atom_Å": 0.23, "wavenumbers_cm-1": "67 85 115 118 131 142 150 160 178 189 235 244 261 269 273 278 331 348 369 374 399 412 457 511 544 571 586 681 722 734 743 767 799 842 846 859 896 924 952 992 1006 1024 1043 1077 1167 1185 1240 1283 1337 1339 1356 1363 1426 1487 2622 2767 2909 2993 3017 3084 3089 3111 3141", "poses_and_their_eV_above_it_on_the_structures_mesh": [["Ru to 5 Ru; C to 1 Ru (×6); C to 2 Ru (×2); O to 1 Ru (×2); C to 3 Ru", 0.0], ["Ru to 5 Ru; C to 1 Ru (×4); C to 2 Ru (×2); O to 1 Ru (×2)", 0.62], ["Ru to 5 Ru; C to 1 Ru (×5); C to 3 Ru", 0.83]], "structure_Å": "Ru1 0.00 0.00 0.82; C2 2.09 -0.53 1.98; H3 1.09 -0.77 2.44; H4 2.56 0.29 2.53; C5 2.91 -1.73 1.73; H6 3.86 -1.75 2.28; H7 2.34 -2.67 1.78; C8 0.32 2.28 1.84; H9 0.12 1.40 2.50; C10 1.61 2.99 1.88; H11 2.53 2.59 2.32; C12 1.30 4.42 1.90; H13 2.05 5.20 2.07; C14 -0.11 4.60 2.06; H15 -0.61 5.50 2.43; C16 -0.72 3.34 1.79; H17 -1.78 3.13 1.85; C18 -1.95 0.29 0.90; O19 -2.77 1.01 1.46; C20 -0.16 -1.95 0.51; O21 -0.02 -2.94 1.25; Ru(s) -0.73 1.06 -1.52; Ru(s) 0.61 -1.35 -1.45; Ru(s) -1.99 -1.19 -0.54; Ru(s) 1.29 2.16 -0.11; Ru(s) 2.66 -0.24 -0.06; Ru(s) 3.93 -2.62 -0.10; Ru(s) 0.01 4.51 -0.09; Ru(s) -3.36 1.19 -0.73; Ru(s) -0.74 -3.68 -0.73"}, "doubts": ["Some of these results are doubtful; see the notes after them."], "notes_on_the_results": {"doubts": ["It has a ring that lies on the slab, and holds its Ru by only one carbon, so it's well on the way to splitting.", "In DFT 2 of its 5 starts didn't stay whole, and the lowest of those became RuCp(CO)2* + C2H4*, so this minimum may be a high and short-lived one, whose energy is no guide to how strongly the face binds it."]}, "run_times": ["a search for a fragment's poses with the learned potential PET-MAD (121 atoms): 1,828 s on 16 vCPUs (Intel Xeon).", "relaxations with a learned potential, and not DFT (121 atoms): 45 s on one shared H100.", "rev-vdW-DF2 relaxation of a slab, 6 runs (100 to 121 atoms): 60 to 955 s each on 16 vCPUs (AMD EPYC, Intel Xeon).", "rev-vdW-DF2 single point on a slab, with a search for lower electronic states, 3 runs (100 to 121 atoms): 44 to 722 s each on 16 vCPUs (AMD EPYC).", "r²SCAN+rVV10 single point on a slab, with a search for lower electronic states, 2 runs (100 to 121 atoms): 226 to 403 s each on 16 vCPUs (AMD EPYC).", "optB88-vdW single point on a slab, with a search for lower electronic states, 2 runs (100 to 121 atoms): 54 to 85 s each on 16 vCPUs (AMD EPYC).", "RPBE single point on a slab, with a search for lower electronic states, 2 runs (100 to 121 atoms): 59 to 81 s each on 16 vCPUs (Intel Xeon).", "rev-vdW-DF2 force constants of an adsorbate by finite differences in the DFT code, 4 runs (121 atoms): 1,127 to 4,004 s each on 16 vCPUs (AMD EPYC, Intel Xeon)."]}